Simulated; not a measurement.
{"material": "amorphous Er₂Ti₂O₇ on GaN", "family": "amorphous insulators on GaN and silicon carbide", "design": {"channel": "GaN", "host": "Ti", "guest": "Er", "share": 0.5, "nitrogen": 0}, "what": "one cell of amorphous Er₂Ti₂O₇", "formula": "Er18Ti18O63", "method": "Quenched from the melt with the learned potential PET-MAD, which also gave the vibrations, and relaxed with its cell in r²SCAN (our DFT code). The gap with vibrations is from one snapshot, so its difference from the gap at rest is noisy. A gap is at Γ. It passes over one filled level for every 20 anions, and up to as many empty ones that are spread over fewer than ten atoms. The optical permittivity is from r²SCAN in VASP.", "check_against_measurements": {"summary": "Barriers for holes were compared with 18 photoemission values from three groups, mostly of simple oxides on GaN. A change of insulator within one group's values was 0.63 eV off, against 1.03 eV for predicting no change, but among the metal oxides alone it was hardly better than predicting no change. Barriers for electrons failed the same check (1.6 eV off, no better than no change), and oxynitrides, the interface's own dipole and the other properties are unchecked.", "properties": {"barrier for holes": {"bar": "missed, with an error in a change of 0.63 eV, where 0.5 was allowed and predicting no change gives 1.03", "least_change_taken_as_resolved": "0.65 eV"}}, "failed": {"barrier for electrons": "an error in a change of 1.63 eV, against a bar of 0.50 and 1.60 for predicting no change"}}, "known_limit": "Against 12 measured cases on GaN and SiC, ten of this method's conduction edges were within about 0.8 eV, as often high as low. MgO's was about 3 eV too low, and that of an oxide of Al and Ti 1.5 eV too high. So a change in the barrier for electrons between insulators was no better than predicting none. Where our DFT code holds a lanthanide's 4f shell in the core, it uses pslibrary's PAW files with an added f projector. That projector was set by agreement with VASP, so a repeat in VASP isn't wholly independent.", "caveats": ["The learned potential treated Er as Y. DFT has Er with its 4f shell in the core, so the edges leave out any 4f levels.", "By our own rule, a cell is partly crystallised if its cations' strongest Bragg peak is over half a perfect crystal's. Glassy ones have 0.15 to 0.4 of it, and some lie between.", "The hybrid's gaps of these glasses can miss those of real films by about 2 eV either way. Silica's is 9.9 eV against a measured 8.9 (Afanas'ev and Stesmans, 2000), and MgO's barriers on GaN are 2.3 eV for holes and 0.1 for electrons, against a measured 1.2 and 2.8 (Supardan and colleagues, 2019)."], "quench_ps": 13.8, "partly_crystallised": false, "density_g_cm3": 6.357, "optical_permittivity_zz": 4.309, "gap_ev": {"r2scan": 3.632, "hse06": 4.896, "dielectric_dependent_pbe0": 5.493, "dielectric_dependent_pbe0_with_vibrations": 5.287}, "cations": {"Er": {"anions_around": 7.278, "median_bond_angstrom": 2.306}, "Ti": {"anions_around": 5.222, "median_bond_angstrom": 1.888}}, "largest_force_left_ev_angstrom": 0.03, "structure_from_learned_potential": {"lattice_angstrom": [[11.0, 0.0, 0.0], [0.0, 11.0, 0.0], [0.0, 0.0, 11.0]], "sites_fractional": [["Ti", 0.7185, 0.482, 0.3021], ["Ti", 0.4106, 0.7048, 0.9262], ["O", 0.5378, 0.6291, 0.8483], ["Er", 0.6288, 0.9685, 0.0225], ["Er", 0.9251, 0.4899, 0.0973], ["O", 0.7157, 0.5089, 0.1383], ["Ti", 0.1347, 0.1261, 0.5173], ["Er", 0.0343, 0.7947, 0.5703], ["O", 0.5821, 0.373, 0.9326], ["O", 0.4521, 0.3856, 0.5856], ["Ti", 0.9265, 0.0819, 0.6633], ["O", 0.7937, 0.3016, 0.2857], ["O", 0.3435, 0.8181, 0.8287], ["Er", 0.0615, 0.1549, 0.9277], ["O", 0.9616, 0.1195, 0.2289], ["O", 0.6479, 0.898, 0.6034], ["O", 0.9665, 0.4316, 0.6549], ["Ti", 0.3398, 0.8226, 0.6333], ["O", 0.883, 0.5157, 0.312], ["O", 0.3384, 0.4548, 0.3922], ["Er", 0.4539, 0.4331, 0.7911], ["Ti", 0.3802, 0.709, 0.1875], ["O", 0.0611, 0.8578, 0.9799], ["O", 0.6467, 0.1427, 0.9186], ["O", 0.8856, 0.6717, 0.5174], ["O", 0.4539, 0.0672, 0.0384], ["O", 0.2349, 0.4201, 0.6747], ["O", 0.2897, 0.8784, 0.2126], ["Er", 0.2921, 0.9608, 0.0114], ["O", 0.2714, 0.7446, 0.0321], ["Ti", 0.4925, 0.2358, 0.9878], ["O", 0.691, 0.6358, 0.3596], ["Er", 0.7527, 0.3105, 0.864], ["O", 0.2023, 0.7321, 0.6588], ["Er", 0.6113, 0.0738, 0.7074], ["Ti", 0.8302, 0.1945, 0.1693], ["Ti", 0.1809, 0.4799, 0.3181], ["Ti", 0.4399, 0.4164, 0.2375], ["O", 0.3124, 0.5676, 0.8781], ["Er", 0.917, 0.9884, 0.3753], ["O", 0.2231, 0.6178, 0.2291], ["O", 0.4107, 0.9842, 0.671], ["Ti", 0.3391, 0.9695, 0.3448], ["Ti", 0.8628, 0.7026, 0.3446], ["Er", 0.5597, 0.1579, 0.3123], ["Ti", 0.9212, 0.8618, 0.8883], ["O", 0.9327, 0.0202, 0.8349], ["O", 0.7059, 0.0828, 0.1822], ["O", 0.4508, 0.7148, 0.3239], ["O", 0.0771, 0.5936, 0.0135], ["O", 0.356, 0.1347, 0.3129], ["O", 0.0925, 0.5268, 0.4385], ["O", 0.5081, 0.9646, 0.3458], ["O", 0.149, 0.0421, 0.3774], ["O", 0.8894, 0.949, 0.5771], ["O", 0.7597, 0.4307, 0.4958], ["Ti", 0.0891, 0.3675, 0.7411], ["Er", 0.1526, 0.7048, 0.8592], ["O", 0.5136, 0.2848, 0.1543], ["O", 0.3553, 0.3193, 0.9454], ["Ti", 0.3296, 0.1127, 0.7265], ["O", 0.9107, 0.688, 0.1766], ["O", 0.6551, 0.4071, 0.7], ["O", 0.2319, 0.0683, 0.8496], ["O", 0.1664, 0.0959, 0.078], ["O", 0.0707, 0.3936, 0.2077], ["O", 0.4598, 0.2008, 0.7724], ["O", 0.1545, 0.2992, 0.4301], ["O", 0.2908, 0.3578, 0.1968], ["O", 0.0942, 0.3609, 0.906], ["O", 0.8233, 0.5036, 0.899], ["O", 0.1113, 0.0009, 0.6188], ["O", 0.4292, 0.5445, 0.1311], ["O", 0.5039, 0.773, 0.0604], ["O", 0.7934, 0.1698, 0.7043], ["O", 0.7871, 0.8284, 0.9808], ["O", 0.012, 0.8124, 0.3597], ["Er", 0.9493, 0.3757, 0.4424], ["Er", 0.5972, 0.8047, 0.4267], ["O", 0.964, 0.1631, 0.5022], ["O", 0.7355, 0.7078, 0.7594], ["O", 0.5686, 0.3877, 0.3592], ["O", 0.5884, 0.9094, 0.8357], ["Er", 0.092, 0.7563, 0.1599], ["O", 0.4778, 0.7323, 0.613], ["Er", 0.81, 0.5527, 0.6662], ["Er", 0.6974, 0.6349, 0.9716], ["Ti", 0.6162, 0.3516, 0.5392], ["Er", 0.2333, 0.4611, 0.0316], ["O", 0.7758, 0.8526, 0.3439], ["O", 0.6123, 0.1899, 0.5157], ["O", 0.9775, 0.7576, 0.7715], ["O", 0.0602, 0.208, 0.7203], ["Er", 0.1685, 0.1979, 0.2408], ["O", 0.3056, 0.8774, 0.4819], ["O", 0.2864, 0.1919, 0.58], ["Ti", 0.2964, 0.3617, 0.5311], ["Ti", 0.6042, 0.7929, 0.7221], ["O", 0.8829, 0.2612, 0.0227]]}, "structure_after_r2scan": {"lattice_angstrom": [[11.198, -0.226, 0.15], [-0.226, 10.453, -0.121], [0.15, -0.121, 10.899]], "sites_fractional": [["Ti", 0.7231, 0.4662, 0.3071], ["Ti", 0.4072, 0.7147, 0.9139], ["O", 0.5394, 0.6379, 0.8387], ["Er", 0.6255, 0.9619, 0.0133], ["Er", 0.9299, 0.4844, 0.092], ["O", 0.7219, 0.4959, 0.1436], ["Ti", 0.1305, 0.1297, 0.5238], ["Er", 0.0554, 0.7742, 0.5522], ["O", 0.5931, 0.3965, 0.9393], ["O", 0.448, 0.4061, 0.596], ["Ti", 0.9189, 0.0696, 0.6652], ["O", 0.7584, 0.2757, 0.2933], ["O", 0.3383, 0.8233, 0.8156], ["Er", 0.0589, 0.1264, 0.9283], ["O", 0.9569, 0.123, 0.2278], ["O", 0.6494, 0.9051, 0.5961], ["O", 0.9618, 0.4265, 0.6737], ["Ti", 0.3432, 0.8115, 0.623], ["O", 0.8876, 0.495, 0.3084], ["O", 0.3376, 0.4767, 0.3977], ["Er", 0.4601, 0.436, 0.7989], ["Ti", 0.3815, 0.7207, 0.183], ["O", 0.0407, 0.8457, 0.9669], ["O", 0.6397, 0.1511, 0.9136], ["O", 0.8952, 0.6555, 0.5119], ["O", 0.46, 0.0719, 0.0442], ["O", 0.2208, 0.4282, 0.6803], ["O", 0.2975, 0.8877, 0.211], ["Er", 0.2999, 0.9715, 0.0107], ["O", 0.268, 0.7583, 0.023], ["Ti", 0.501, 0.244, 0.9955], ["O", 0.6978, 0.6305, 0.3632], ["Er", 0.7556, 0.3128, 0.8615], ["O", 0.2076, 0.714, 0.6545], ["Er", 0.6044, 0.0813, 0.7004], ["Ti", 0.8229, 0.1845, 0.1685], ["Ti", 0.1825, 0.4876, 0.3221], ["Ti", 0.4398, 0.429, 0.244], ["O", 0.3139, 0.5668, 0.8783], ["Er", 0.9293, 0.9896, 0.379], ["O", 0.2267, 0.623, 0.2187], ["O", 0.4104, 0.9873, 0.6549], ["Ti", 0.3471, 0.9741, 0.3511], ["Ti", 0.8681, 0.6981, 0.3409], ["Er", 0.5687, 0.1678, 0.3131], ["Ti", 0.8999, 0.8281, 0.8752], ["O", 0.9188, 0.9987, 0.8318], ["O", 0.6985, 0.0679, 0.1712], ["O", 0.4583, 0.7182, 0.3147], ["O", 0.0839, 0.5883, 0.0095], ["O", 0.3586, 0.1443, 0.3222], ["O", 0.0965, 0.555, 0.4418], ["O", 0.5111, 0.9702, 0.3556], ["O", 0.1404, 0.047, 0.3781], ["O", 0.8954, 0.9308, 0.5721], ["O", 0.7634, 0.4283, 0.5024], ["Ti", 0.0843, 0.3636, 0.7569], ["Er", 0.1515, 0.7045, 0.8532], ["O", 0.519, 0.2955, 0.1609], ["O", 0.3664, 0.3232, 0.9544], ["Ti", 0.3299, 0.1151, 0.7213], ["O", 0.9185, 0.6808, 0.174], ["O", 0.6554, 0.4149, 0.7079], ["O", 0.2315, 0.0678, 0.8492], ["O", 0.1629, 0.0864, 0.0817], ["O", 0.0819, 0.3972, 0.2013], ["O", 0.4585, 0.2093, 0.7688], ["O", 0.153, 0.3151, 0.4333], ["O", 0.2947, 0.3597, 0.2042], ["O", 0.0991, 0.342, 0.9212], ["O", 0.8253, 0.5141, 0.903], ["O", 0.1094, 0.9919, 0.6159], ["O", 0.4342, 0.5492, 0.123], ["O", 0.4968, 0.7881, 0.0528], ["O", 0.7894, 0.1632, 0.7059], ["O", 0.7713, 0.8105, 0.9839], ["O", 0.0183, 0.8102, 0.3517], ["Er", 0.9548, 0.394, 0.4655], ["Er", 0.6056, 0.806, 0.4211], ["O", 0.9641, 0.1682, 0.509], ["O", 0.7499, 0.7362, 0.7573], ["O", 0.5621, 0.3946, 0.3699], ["O", 0.5757, 0.9129, 0.8264], ["Er", 0.0945, 0.7601, 0.149], ["O", 0.4832, 0.7272, 0.5989], ["Er", 0.8247, 0.568, 0.6811], ["Er", 0.6754, 0.6046, 0.9861], ["Ti", 0.6128, 0.3638, 0.5461], ["Er", 0.2343, 0.4586, 0.0389], ["O", 0.7856, 0.8535, 0.3433], ["O", 0.6026, 0.1943, 0.5212], ["O", 0.9793, 0.72, 0.7574], ["O", 0.0544, 0.1968, 0.7284], ["Er", 0.1651, 0.199, 0.2441], ["O", 0.2894, 0.8678, 0.4782], ["O", 0.2829, 0.2003, 0.5812], ["Ti", 0.2975, 0.3793, 0.5375], ["Ti", 0.6076, 0.7909, 0.7156], ["O", 0.872, 0.264, 0.0236]]}, "run_times": ["r²SCAN and HSE06 on the channel's crystal in our DFT code (4 atoms): 11 s on 16 vCPUs (Intel Xeon).", "melt, quench and vibrations of the glass with PET-MAD, 6 runs (99 atoms): 1,523 to 1,860 s each on 4 vCPUs (AMD EPYC).", "r²SCAN relaxation of the glass in our DFT code, 6 runs (99 atoms): 269 to 565 s each on 16 vCPUs (Intel Xeon).", "levels of the glass in our DFT code, once with HSE06 and twice with dielectric-dependent PBE0, 6 runs (99 atoms): 310 to 851 s each on 16 vCPUs (Intel Xeon).", "melt and quench of the insulator on the channel with PET-MAD, 10 runs (287 atoms): 720 to 1,606 s each on 16 vCPUs (AMD EPYC, Intel Xeon).", "r²SCAN relaxation of the stack in our DFT code, 10 runs (377 atoms): 509 to 1,516 s each on 16 vCPUs (AMD EPYC, Intel Xeon)."]}